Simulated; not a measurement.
{"formula": "Ag2BeSnSe4", "space_group": "I-4", "property": "electronic permittivity and Born charges", "method": {"name": "HSE06 perturbation theory, with the ions held, on the structure from r²SCAN+rVV10", "program": "dft", "known_error": "In our tests of HSE06 on 19 crystals without moments, the electronic permittivity was typically 2% from the measured one, and at worst 35% too low."}, "notes": ["The indices and the reflectance, at normal incidence, hold well below the gap and above the vibrations, and the polarisability is by Clausius and Mossotti's relation. A single permittivity is a mean over directions, and the single index and the reflectance follow from the mean electronic permittivity. The principal indices are listed lowest first, and the birefringence is their spread.", "Tensors have x along a and y in the plane of a and b, and a Born tensor is that of the atom at its site's listed position, with a row for each direction of the field. An element's sites are numbered in the structure's order.", "The structure's stability wasn't tested in HSE06.", "The values leave out spin–orbit coupling.", "The remaining notes are on the crystal's structure and ground state.", "r²SCAN+rVV10 puts Cu's and Ag's filled d levels too high, so such a compound's gap is typically 0.6 to 1.1 eV too narrow, and can close."], "caution": "Some of these results are doubtful; see the notes after them.", "values": {"electronic_permittivity": 7.33, "refractive_index": 2.71, "principal_refractive_indices": [2.7, 2.71, 2.71], "birefringence": 0.01, "reflectance_below_the_gap": 0.212, "electronic_polarisability_Å3_per_formula_unit": 31.2, "electronic_permittivity_tensor": [[7.34, 0, 0], [0, 7.34, 0], [0, 0, 7.29]], "born_charges_e": [{"site": "Ag1", "mean": 1.15, "tensor": [[1.26, -0.01, 0], [0.01, 1.26, 0], [0, 0, 0.92]]}, {"site": "Ag2", "mean": 1.18, "tensor": [[1.26, 0.07, 0], [-0.07, 1.26, 0], [0, 0, 1.03]]}, {"site": "Be", "mean": 1.75, "tensor": [[1.75, -0.57, 0], [0.57, 1.75, 0], [0, 0, 1.74]]}, {"site": "Sn", "mean": 3.02, "tensor": [[2.91, -0.03, 0], [0.03, 2.91, 0], [0, 0, 3.23]]}, {"site": "Se", "mean": -1.77, "tensor": [[-1.71, 0.1, -0.17], [-0.17, -1.88, -0.53], [-0.26, -0.35, -1.73]]}]}, "structure": {"cell": {"a": 5.966, "c": 10.841}, "sites": [["Ag", "2a", 0, 0, 0], ["Ag", "2c", 0, 0.5, 0.25], ["Be", "2b", 0, 0, 0.5], ["Sn", "2d", 0, 0.5, 0.75], ["Se", "8g", 0.216, 0.227, 0.6126]], "relaxed_in": "r²SCAN+rVV10", "starting_structure": "a calculated one from the Alexandria database"}, "ground_state": {"method": "r²SCAN+rVV10", "program": "dft", "energy_above_hull_meV_per_atom": 15, "magnetic_order": "none"}, "notes_on_the_results": {"notes": ["Where the gap without exact exchange is narrow or closed, as it is here, HSE06's electronic permittivity can be far off."]}, "run_times": {"this_property": ["HSE06 single point (8 atoms, 4×4×4 k-mesh): 33 s on 16 vCPUs (AMD EPYC).", "HSE06 DFPT permittivity and Born charges with their ground state (8 atoms, 4×4×4 k-mesh, 4×4×4 k-mesh for the field's response in a reduced basis, 2×2×2 k-mesh for the exact exchange in that response): 6.7 min on 32 vCPUs (AMD EPYC).", "Together these used 3.7 vCPU-hours."]}}